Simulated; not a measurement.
{"formula": "CrRh4AgGa2", "space_group": "P4/mmm", "property": "orbital make-up of the electronic states", "method": {"name": "r²SCAN, with Löwdin's projections of the states", "program": "our DFT code", "known_error": "In our tests on 61 crystals, our DFT code and VASP agreed within 0.05 eV on a centre and 1 point on a share nine times in ten, but another choice of orbitals often changes a share by 10 to 60% of itself, and typically moves a centre by 0.1 eV, or by 0.3 for an early metal's d and 0.7 for a metal's p."}, "notes": ["Our DFT code projects the states on free atoms' orbitals, made orthogonal by Löwdin's method, and our own script averages over energy, so counts and shares are approximate.", "A shell's centre is the mean energy of the middle 80% of its filled states, over all its element's atoms, and its marks are the means around their 10% and 90% points. Its count includes its share of the bonds, so a formally empty shell has one too.", "Energies are from the Fermi level, and states are counted down to −12 eV, or −17 for Cr 3d, Ga 4s and Ga 4p. A shell may have gaps between its marks, so its centre is a mean and needn't be a level. Weight in a distant band can pull a mark far out, and the centre too.", "Densities of states are of both spins, and are converged to about 5%, except beside narrow peaks and in dips. Those at the Fermi level are averaged over about 0.1 eV, so beside a steep edge they take in its tail.", "The rest of the states lies in shells that aren't named, such as most elements' outer s, or in no orbital, as between the atoms. Most metals' empty p shells aren't projected on, so their neighbours' counts and shares take in part of that weight.", "The remaining notes are on the crystal's structure and ground state.", "r²SCAN puts the magnetic metals Cr, Fe and Co too low in energy beside many of their compounds, so one that has been made can seem unstable, most of all where that element is among its competing phases.", "r²SCAN can give a metal moments that are too large, or that the real one lacks, and can choose the wrong order."], "values": {"filled_shells": {"Cr 3d": {"electrons_per_atom": 4.8, "centre_eV": -2.29, "lower_mark_eV": -4.6, "upper_mark_eV": -0.7}, "Rh 4d": {"electrons_per_atom": 8.4, "centre_eV": -2.55, "lower_mark_eV": -4.9, "upper_mark_eV": -0.8}, "Ag 4d": {"electrons_per_atom": 9.7, "centre_eV": -4.75, "lower_mark_eV": -5.8, "upper_mark_eV": -2.1}, "Ga 4s": {"electrons_per_atom": 1.2, "centre_eV": -7.08, "lower_mark_eV": -8.7, "upper_mark_eV": -1.9}, "Ga 4p": {"electrons_per_atom": 2.2, "centre_eV": -3.8, "lower_mark_eV": -5.9, "upper_mark_eV": -1.1}}, "states_at_the_fermi_level_per_eV_per_atom": 0.33, "mean_states_per_eV_per_atom_in_ranges_from_the_fermi_level": {"−1.5 to 0 eV": 1.01, "−0.3 to 0 eV": 0.35, "0 to 0.3 eV": 0.47, "0 to 1.5 eV": 0.48}, "shares_at_the_fermi_level_percent": {"Rh 4d": 70, "Cr 3d": 16, "Ga 4p": 5, "Ag 4d": 3, "Ga 4s": 1, "the rest": 4}, "states_at_the_fermi_level_per_eV_per_atom_of_its_element": {"Cr 3d": 0.42, "Rh 4d": 0.47, "Ag 4d": 0.075, "Ga 4s": 0.016, "Ga 4p": 0.068}}, "structure": {"cell": {"a": 4.224, "c": 6.286}, "sites": [["Cr", "1a", 0, 0, 0], ["Rh", "4i", 0, 0.5, 0.2347], ["Ag", "1d", 0.5, 0.5, 0.5], ["Ga", "1b", 0, 0, 0.5], ["Ga", "1c", 0.5, 0.5, 0]], "relaxed_in": "r²SCAN", "starting_structure": "a calculated one from the Open Quantum Materials Database"}, "ground_state": {"method": "r²SCAN", "program": "our DFT code", "energy_above_hull_meV_per_atom": 73, "magnetic_order": "antiferromagnetic"}, "notes_on_the_results": {"notes": ["Within 1.5 eV of the Fermi level the density of states, per eV and atom and averaged over about 0.1 eV, is highest (1.40) at −1.40 eV. Within 1.5 eV of the Fermi level it is lowest (0.33) at −0.05 eV."]}, "run_times": {"this_property": ["Our DFT code, r²SCAN single point with density of states (16 atoms, 6×6×6 k-mesh, 11×11×11 k-mesh for the density of states, spin-polarised): 69 s on 16 vCPUs (AMD EPYC)."]}}